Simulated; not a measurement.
{"formula": "Ca5Pt2", "space_group": "C2/c", "property": "electric field gradients and quadrupole couplings", "method": {"name": "r²SCAN", "program": "dft", "known_error": "These runs use's own PAW data, which differ from the ground state's."}, "notes": ["The gradients are for atoms at rest. Vzz is the tensor's principal value of largest size. A coupling is the size of eQVzz/h, for the isotope's tabulated quadrupole moment Q (Stone, IAEA, INDC(NDS)-0833, 2021). A site's number counts its element's sites in the structure's order.", "Spin–orbit coupling is left out, which can move the gradients at and beside Pt. In our tests it moved some heavy elements' by next to nothing, and Bi's in Bi₂Se₃ by over half.", "We haven't compared a gradient at Pt with measurement, so the known error doesn't cover it."], "caution": "Some of these results are doubtful; see the notes after them.", "values": {"sites": {"Ca1": {"Vzz_1e21_V_per_m2": -1.54, "asymmetry": 0.2, "isotope": "43Ca", "quadrupole_coupling_size_MHz": 1.52, "highest_NQR_line_MHz": 0.325}, "Ca2": {"Vzz_1e21_V_per_m2": -2.94, "asymmetry": 0.5, "isotope": "43Ca", "quadrupole_coupling_size_MHz": 2.9, "highest_NQR_line_MHz": 0.606}, "Ca3": {"Vzz_1e21_V_per_m2": 2.68, "asymmetry": 0.61, "isotope": "43Ca", "quadrupole_coupling_size_MHz": 2.64, "highest_NQR_line_MHz": 0.544}, "Pt": {"Vzz_1e21_V_per_m2": 8.55, "asymmetry": 0.5, "Vzz_axis": "at 26° to its shortest bond (to Ca)"}}}, "structure": {"cell": {"a": 16.141, "b": 6.672, "c": 7.614, "beta": 97.49}, "sites": [["Ca", "4e", 0, 0.0713, 0.25], ["Ca", "8f", 0.0891, 0.3935, 0.9173], ["Ca", "8f", 0.2169, 0.078, 0.3223], ["Pt", "8f", 0.111, 0.2142, 0.5838]], "relaxed_in": "r²SCAN", "starting_structure": "a calculated one from the Materials Project"}, "ground_state": {"method": "r²SCAN", "program": "dft", "energy_above_hull_meV_per_atom": 0, "magnetic_order": "none"}, "notes_on_the_results": {"notes": ["By Löwdin's projections in the DFT code, Pt's d orbitals hold 9.23 electrons, and dxy + dx²−y² − (dxz + dyz)/2 − dz² is +0.01, with z along the axis of Vzz. These counts move charge from anions to cations, so they compare only between sites with like neighbours, and to about 0.03 electron. A positive imbalance makes Vzz more positive, but uneven p orbitals, which aren't counted, often outweigh it.", "The gradient at Pt is what is left of large parts that cancel.", "At Ca1, Ca2 and Ca3, a coarser mesh of k-points may change the gradient by up to a quarter, or by 0.04 × 10²¹ V/m² where it is small."]}, "run_times": {"this_property": ["r²SCAN single point with electric field gradients (14 atoms, 480 k-points): 23 s on 16 vCPUs (AMD EPYC).", "r²SCAN single point with electric field gradients on a coarser k-mesh as a check (14 atoms, 240 k-points): 2.9 min on 4 vCPUs (Intel Xeon).", "r²SCAN single point (14 atoms, 240 k-points): 15 s on 16 vCPUs (AMD EPYC).", "Together these used 22 vCPU-minutes."]}}